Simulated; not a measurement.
{"material": "amorphous SiO₂/largely crystalline HfO₂ with an oxide layer of 50% Ca and 50% Nb, at 3.6×10¹⁴ cations/cm²", "family": "thinner and thicker dipole layers between amorphous silica and largely crystalline hafnia", "design": {"dopant": "Ca", "codopant": "Nb", "share": 50, "cations": 4}, "added_cations_1e14_per_cm2": {"Ca": 1.81, "Nb": 1.81}, "method": "Learned potentials made this structure. NEP89 quenched the two films, and PET-MAD relaxed them, and then, with every mass set to 25 u, melted the middle of the stack at 5000 K, held it at 3200 K for 4.5 ps, cooled it to 1400 K in 9 ps and then to 100 K, and relaxed it. r²SCAN at 500 eV (PAW, Γ point, dipole correction) then relaxed it for up to 12 steps, towards 0.12 eV/Å. Atoms tagged 0 stayed where the potentials put them, and those tagged 2 moved as one body. The undoped stacks' and crystalline oxides' values were calculated beforehand in the DFT code, with the same PAW files. A threshold shift is the vacuum step of a blank, which is the same stack with a layer of HfO₂, less this stack's. The blank's layer has as many cations as this one. What HSE06 adds to the blank is taken from a blank with eight. No cell was tested for whether bonds still join the silica to the hafnia.", "check_against_measurements": "At this dose the method failed its check. With La, Al and Y, mean shifts from the blank were 0.165 V off, where predicting no shift gives 0.166, though the three came out in the measured order. From the stack with no layer, which wasn't the check's zero, they were 0.05 V off. The measured values were interpolated or scaled from other doses, and the other elements and quantities are unchecked at this one. No measured shift was compared for Ca. No measured shift was compared for Nb.", "limits": "There is no silicon channel, gate metal or fixed charge, and the layer was put at the interface by hand. The potentials have no explicit long-range electrostatics. PET-MAD's energies favour large dipoles more than r²SCAN's do, so it probably exaggerates differences between layers. The slab's free faces can set its gap. The melt's height is fixed by an assumed volume for each oxide, which the added thickness mostly repeats.", "note": "This is one small glass. Its step scatters from glass to glass by 0.6 to 1.2 V, depending on the layer, so only the mean of many is a prediction. A state's shares are as the DFT code divides it among the atoms, and another division would give other shares.", "zero_of_the_shifts": "The blank only adds HfO₂ to HfO₂, which should shift nothing, yet its vacuum step lies 0.21 ± 0.05 V from that of the stack with no layer, for an unknown cause. So the zero of these shifts is unsure by about that much, and those from the blank were mostly more negative than the measured ones.", "threshold_shift_of_all_cells_V": {"mean": -0.224, "standard_error": 0.067, "cells": 128, "mean_from_the_stack_with_no_layer": -0.011}, "r2SCAN": {"vacuum_step_hafnia_less_silica_eV": -1.291, "slab_gap_eV": 2.903, "highest_filled_state_shares": {"Si": 0.04, "O": 0.94, "Hf": 0.01, "Ca": 0.01, "Nb": 0.0}, "lowest_empty_state_shares": {"Si": 0.01, "O": 0.29, "Hf": 0.02, "Ca": 0.0, "Nb": 0.68}, "threshold_shift_V": -0.878, "largest_force_left_eV_per_angstrom": 0.079, "dopants": {"Ca": {"effective_coordination_number": 4.92, "oxygen_bond_angstrom": 2.319, "share_of_its_oxygens_on_Si": 0.6, "share_of_its_oxygens_on_Hf": 0.7}, "Nb": {"effective_coordination_number": 4.25, "oxygen_bond_angstrom": 1.91, "share_of_its_oxygens_on_Si": 0.38, "share_of_its_oxygens_on_Hf": 0.62}}, "Si_O_Si_bridges": 43, "oxygens_on_one_Si": 10, "O_O_bonds": 0}, "structure_from_the_learned_potentials": {"cell_angstrom": [10.5, 10.5, 28.0], "elements": "Si Si O O Si O Si O Si Si O O O O O O Si O O Si O O Si O O O O O Si O O O O Si O O Si Si O O Si O Si Si O O Si Si O O O O O O Si O O O O O O O Si O O Si O Si Si O O Si O O O O O O Hf O Hf O O O Hf O O O O O O O Hf O O Hf O O O Hf O Hf Hf Hf Hf O Hf O Hf Hf O Hf O O O O O Hf O O Hf Hf O O Hf Hf O O O O O O O O O Hf Hf O O O Hf O Hf Hf Ca O O O O O Nb Ca Nb O O", "tags": "01010000111000011101111001001111111001100001110001010110001110011110111022211112211121111122122211112122122121122121211221212111121112221121111211111111111", "positions_angstrom": [[4.026, 0.804, 6.11], [9.051, 4.977, 13.519], [7.85, 9.579, 5.264], [8.183, 5.896, 9.806], [6.425, 9.243, 6.021], [7.815, 1.216, 8.478], [9.622, 6.257, 5.939], [5.628, 2.714, 8.757], [5.193, 7.933, 10.96], [2.274, 1.866, 11.008], [1.922, 5.76, 11.71], [0.784, 2.546, 5.419], [5.471, 4.987, 5.47], [0.204, 5.222, 5.238], [9.85, 6.064, 7.558], [6.215, 7.624, 9.739], [6.949, 2.109, 9.503], [2.105, 9.825, 9.501], [6.724, 6.075, 7.531], [6.755, 6.231, 9.137], [10.249, 4.388, 9.591], [3.452, 4.394, 10.038], [8.853, 4.54, 10.373], [9.876, 7.841, 5.592], [8.093, 5.905, 5.429], [4.875, 9.538, 11.032], [2.8, 4.302, 5.358], [1.184, 4.244, 7.432], [7.436, 7.658, 13.124], [6.414, 1.245, 10.767], [1.658, 6.172, 9.144], [2.05, 1.922, 9.384], [1.868, 7.862, 16.654], [4.723, 4.074, 9.047], [5.792, 5.077, 9.695], [3.598, 0.368, 7.643], [8.024, 10.09, 8.387], [2.756, 5.873, 10.329], [5.892, 7.565, 12.43], [4.524, 2.376, 5.954], [1.084, 0.961, 5.722], [5.212, 10.276, 5.637], [9.383, 9.387, 5.834], [8.999, 9.452, 11.274], [9.165, 4.626, 11.941], [0.409, 8.121, 14.082], [1.238, 4.073, 5.82], [2.177, 0.593, 8.432], [4.113, 4.438, 7.611], [7.299, 8.766, 14.302], [6.049, 7.687, 5.623], [3.872, 7.041, 10.576], [2.629, 0.649, 5.241], [8.193, 9.536, 9.854], [5.107, 0.594, 11.509], [6.734, 9.429, 7.624], [9.28, 9.691, 7.439], [1.032, 0.646, 7.31], [7.91, 3.242, 10.143], [1.453, 0.628, 11.634], [2.254, 8.692, 12.125], [10.432, 10.447, 5.14], [4.257, 4.004, 6.053], [8.847, 0.235, 12.166], [8.038, 6.256, 13.736], [1.475, 9.625, 11.013], [0.009, 9.037, 10.834], [0.467, 5.274, 8.452], [1.951, 8.289, 13.695], [8.418, 8.089, 11.951], [3.86, 1.571, 11.159], [6.55, 6.152, 5.936], [5.39, 9.775, 22.048], [7.856, 8.356, 20.705], [2.84, 9.899, 22.161], [2.563, 6.777, 14.196], [9.788, 3.903, 16.494], [0.095, 1.15, 20.176], [1.165, 3.345, 16.527], [10.363, 9.927, 22.204], [9.692, 1.352, 21.851], [4.68, 7.89, 15.862], [0.004, 8.06, 20.043], [9.59, 8.392, 16.274], [9.459, 4.69, 21.718], [0.839, 1.155, 16.475], [4.369, 4.526, 16.06], [6.127, 10.191, 18.627], [1.701, 5.291, 16.445], [0.027, 4.891, 20.02], [2.951, 6.556, 22.088], [7.88, 4.504, 20.534], [4.889, 1.211, 17.917], [0.455, 3.015, 21.997], [8.325, 6.382, 22.179], [6.611, 9.96, 20.478], [1.132, 2.881, 18.487], [2.614, 9.483, 14.628], [5.401, 4.903, 20.038], [0.345, 6.853, 15.683], [5.42, 1.3, 20.242], [5.336, 8.479, 17.699], [4.095, 8.239, 21.599], [1.785, 3.011, 20.472], [7.862, 9.719, 16.031], [2.608, 8.266, 20.185], [1.496, 9.962, 20.554], [8.444, 3.673, 14.236], [4.147, 1.052, 21.852], [10.143, 1.105, 18.148], [10.057, 6.311, 17.57], [9.517, 8.031, 21.756], [0.265, 6.442, 22.06], [5.376, 8.115, 19.895], [2.685, 4.804, 20.244], [6.207, 2.525, 17.311], [5.672, 1.743, 22.86], [5.28, 4.404, 18.026], [8.845, 10.097, 18.069], [8.542, 2.962, 22.56], [6.821, 6.331, 20.661], [9.026, 4.715, 18.396], [7.93, 0.872, 21.13], [8.782, 2.607, 18.31], [4.214, 4.94, 21.753], [3.405, 6.442, 16.168], [8.393, 1.126, 15.64], [3.71, 9.944, 17.673], [4.497, 6.369, 17.895], [3.371, 3.016, 21.922], [1.108, 10.024, 18.497], [7.278, 4.713, 17.338], [2.055, 3.242, 14.692], [5.443, 6.768, 22.035], [2.625, 1.148, 20.33], [1.578, 6.466, 20.49], [7.86, 2.982, 16.15], [7.26, 8.118, 17.341], [5.903, 4.295, 22.539], [4.016, 2.959, 18.504], [2.054, 9.932, 16.63], [8.125, 6.466, 19.114], [9.103, 8.007, 18.237], [6.732, 2.809, 21.62], [4.968, 9.482, 14.356], [1.741, 3.13, 11.89], [0.102, 5.303, 14.047], [3.802, 1.653, 16.016], [3.842, 4.248, 13.305], [6.122, 2.825, 14.719], [2.009, 4.507, 13.143], [7.616, 1.692, 13.109], [4.332, 3.04, 14.882], [5.435, 0.728, 13.062], [5.956, 10.214, 16.249]]}, "structure_after_r2SCAN": {"cell_angstrom": [10.5, 10.5, 28.0], "elements": "Si Si O O Si O Si O Si Si O O O O O O Si O O Si O O Si O O O O O Si O O O O Si O O Si Si O O Si O Si Si O O Si Si O O O O O O Si O O O O O O O Si O O Si O Si Si O O Si O O O O O O Hf O Hf O O O Hf O O O O O O O Hf O O Hf O O O Hf O Hf Hf Hf Hf O Hf O Hf Hf O Hf O O O O O Hf O O Hf Hf O O Hf Hf O O O O O O O O O Hf Hf O O O Hf O Hf Hf Ca O O O O O Nb Ca Nb O O", "tags": "01010000111000011101111001001111111001100001110001010110001110011110111022211112211121111122122211112122122121122121211221212111121112221121111211111111111", "positions_angstrom": [[4.026, 0.804, 6.11], [8.892, 4.857, 13.468], [7.85, 9.579, 5.264], [8.157, 5.876, 9.796], [6.425, 9.243, 6.021], [7.815, 1.216, 8.478], [9.622, 6.257, 5.939], [5.628, 2.714, 8.757], [5.127, 7.897, 10.892], [2.202, 1.804, 11.014], [1.862, 5.673, 11.662], [0.784, 2.546, 5.419], [5.471, 4.987, 5.47], [0.204, 5.222, 5.238], [9.85, 6.064, 7.558], [6.172, 7.618, 9.692], [6.926, 2.084, 9.506], [2.066, 9.796, 9.465], [6.724, 6.075, 7.531], [6.733, 6.218, 9.13], [10.234, 4.377, 9.571], [3.431, 4.353, 10.029], [8.83, 4.513, 10.337], [9.876, 7.841, 5.592], [8.093, 5.905, 5.429], [4.796, 9.499, 10.976], [2.8, 4.302, 5.358], [1.184, 4.244, 7.432], [7.331, 7.556, 13.054], [6.353, 1.21, 10.753], [1.649, 6.174, 9.126], [2.036, 1.899, 9.39], [1.663, 7.701, 16.555], [4.713, 4.061, 9.046], [5.764, 5.075, 9.701], [3.598, 0.368, 7.643], [8.024, 10.09, 8.387], [2.724, 5.823, 10.307], [5.795, 7.482, 12.357], [4.524, 2.376, 5.954], [1.084, 0.961, 5.722], [5.212, 10.276, 5.637], [9.383, 9.387, 5.834], [8.95, 9.347, 11.254], [9.13, 4.574, 11.903], [0.246, 7.971, 14.003], [1.238, 4.073, 5.82], [2.177, 0.593, 8.432], [4.113, 4.438, 7.611], [7.156, 8.652, 14.224], [6.049, 7.687, 5.623], [3.814, 7.01, 10.527], [2.629, 0.649, 5.241], [8.146, 9.511, 9.845], [5.044, 0.542, 11.487], [6.734, 9.429, 7.624], [9.28, 9.691, 7.439], [1.032, 0.646, 7.31], [7.889, 3.217, 10.122], [1.401, 0.536, 11.61], [2.151, 8.567, 12.065], [10.432, 10.447, 5.14], [4.257, 4.004, 6.053], [8.818, 0.103, 12.183], [7.887, 6.14, 13.677], [1.414, 9.546, 10.961], [-0.048, 8.95, 10.775], [0.467, 5.274, 8.452], [1.786, 8.128, 13.612], [8.336, 7.981, 11.897], [3.792, 1.541, 11.218], [6.55, 6.152, 5.936], [5.095, 9.585, 21.942], [7.561, 8.166, 20.599], [2.546, 9.708, 22.055], [2.384, 6.602, 14.1], [9.578, 3.743, 16.408], [-0.201, 0.97, 20.067], [0.954, 3.182, 16.422], [10.068, 9.736, 22.098], [9.397, 1.162, 21.745], [4.494, 7.688, 15.74], [-0.276, 7.893, 19.95], [9.355, 8.219, 16.187], [9.164, 4.499, 21.612], [0.599, 0.995, 16.349], [4.143, 4.346, 15.974], [5.885, 10.019, 18.511], [1.486, 5.129, 16.362], [-0.25, 4.684, 19.927], [2.657, 6.366, 21.983], [7.585, 4.314, 20.428], [4.653, 1.028, 17.796], [0.161, 2.825, 21.892], [8.03, 6.192, 22.073], [6.317, 9.77, 20.372], [0.871, 2.696, 18.376], [2.453, 9.309, 14.554], [5.112, 4.7, 19.933], [0.129, 6.712, 15.627], [5.125, 1.11, 20.136], [5.097, 8.306, 17.588], [3.8, 8.048, 21.493], [1.49, 2.821, 20.366], [7.642, 9.578, 15.98], [2.313, 8.075, 20.079], [1.202, 9.772, 20.449], [8.257, 3.552, 14.146], [3.852, 0.862, 21.746], [9.908, 0.945, 18.026], [9.844, 6.152, 17.514], [9.222, 7.841, 21.65], [-0.03, 6.251, 21.954], [5.08, 7.946, 19.786], [2.39, 4.613, 20.138], [5.979, 2.35, 17.242], [5.378, 1.552, 22.754], [5.037, 4.203, 17.922], [8.605, 9.932, 17.962], [8.248, 2.771, 22.454], [6.526, 6.14, 20.555], [8.789, 4.555, 18.302], [7.636, 0.682, 21.024], [8.528, 2.436, 18.185], [3.92, 4.749, 21.647], [3.203, 6.264, 16.084], [8.169, 0.982, 15.552], [3.469, 9.769, 17.561], [4.264, 6.196, 17.805], [3.076, 2.826, 21.816], [0.85, 9.849, 18.378], [7.042, 4.545, 17.247], [1.871, 3.105, 14.59], [5.149, 6.578, 21.929], [2.33, 0.957, 20.224], [1.284, 6.276, 20.384], [7.636, 2.839, 16.07], [7.02, 7.954, 17.264], [5.608, 4.104, 22.434], [3.745, 2.778, 18.363], [1.825, 9.779, 16.518], [7.883, 6.284, 19.036], [8.852, 7.835, 18.155], [6.437, 2.619, 21.514], [4.8, 9.285, 14.235], [1.594, 3.063, 11.837], [-0.076, 5.17, 14.034], [3.582, 1.475, 15.886], [3.68, 4.117, 13.246], [5.938, 2.699, 14.669], [1.846, 4.436, 13.105], [7.544, 1.505, 13.127], [4.141, 2.879, 14.775], [5.378, 0.586, 13.041], [5.72, 10.032, 16.142]]}, "run_times": ["melt and quench of 2 cells with the learned potential PET-MAD, 64 runs (155 atoms): 2,238 to 5,243 s each on 4 vCPUs (AMD EPYC, Intel Xeon).", "r²SCAN relaxation, 128 runs (155 atoms): 98 to 640 s each on 16 vCPUs (AMD EPYC, Intel Xeon).", "HSE06 single point, 4 runs (155 atoms): 400 to 647 s each on 16 vCPUs (AMD EPYC)."]}